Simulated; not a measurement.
{"formula": "Mn2OF3", "space_group": "Imma", "property": "band gap", "method": {"name": "HSE06, without phonons or spin–orbit coupling", "program": "dft", "known_error": "In our tests on 44 magnetic insulators of 3d metals, HSE06 missed the measured gap, mostly an edge of absorption, by 0.7 eV on average, and was usually too wide."}, "notes": ["HSE06 can hold up moments and open a false gap in a compound that is really a metal, as many with one d electron or a mixed valence are.", "Coordinates of k are in the reciprocal axes of the conventional cell.", "The remaining notes are on the crystal's structure and ground state.", "r²SCAN+U can choose the wrong magnetic order, or give one to a crystal that really has none."], "structure": {"cell": {"a": 6.246, "b": 6.862, "c": 6.685}, "sites": [["Mn", "4c", 0.25, 0.25, 0.25], ["Mn", "4e", 0, 0.25, 0.7109], ["O", "4e", 0, 0.25, 0.4123], ["F", "4e", 0, 0.25, 0.0284], ["F", "8g", 0.25, 0.5436, 0.25]], "relaxed_in": "r²SCAN+U (U = 1.7 eV on Mn)", "starting_structure": "a calculated one from the Materials Project"}, "values": {"band_gap_eV": 1.37, "gap_type": "direct", "valence_top_at": "zone-boundary point k = (0.5, 0, 0.5)", "conduction_bottom_at": "zone-boundary point k = (0.5, 0, 0.5)", "least_direct_gap_eV": 1.37, "sizes_of_the_largest_moments_within_atomic_spheres_μB": {"Mn": 4.1}}, "ground_state": {"method": "r²SCAN+U", "program": "dft", "energy_above_hull_meV_per_atom": 31, "band_gap_eV": 0.34, "magnetic_order": "ferromagnetic"}, "notes_on_the_results": {"notes": ["Both edges belong to the majority spin."]}, "run_times": {"this_property": ["HSE06 single point with band energies (12 atoms, 45 k-points, bands at 6 k-points, spin-polarised): 31 s on 16 vCPUs (AMD EPYC)."]}}